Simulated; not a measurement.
{"formula": "FeCuP6", "space_group": "C2/m", "property": "orbital make-up of the electronic states", "method": {"name": "r²SCAN, with Löwdin's projections of the states", "program": "our DFT code", "known_error": "In our tests on 61 crystals, our DFT code and VASP agreed within 0.05 eV on a centre and 1 point on a share nine times in ten, but another choice of orbitals often changes a share by 10 to 60% of itself, and typically moves a centre by 0.1 eV, or by 0.3 for an early metal's d and 0.7 for a metal's p."}, "notes": ["Our DFT code projects the states on free atoms' orbitals, made orthogonal by Löwdin's method, and our own script averages over energy, so counts and shares are approximate.", "A shell's centre is the mean energy of the middle 80% of its filled states, over all its element's atoms, and its marks are the means around their 10% and 90% points. Its count includes its share of the bonds, so a formally empty shell has one too.", "Energies are from the Fermi level, and states are counted down to −12 eV, or −17 for P 3p. A shell may have gaps between its marks, so its centre is a mean and needn't be a level. Weight in a distant band can pull a mark far out, and the centre too.", "Densities of states are of both spins, and are converged to about 5%, except beside narrow peaks and in dips. Those at the Fermi level are averaged over about 0.1 eV, so beside a steep edge they take in its tail.", "The rest of the states lies in shells that aren't named, such as most elements' outer s, or in no orbital, as between the atoms. Most metals' empty p shells aren't projected on, so their neighbours' counts and shares take in part of that weight.", "The remaining notes are on the crystal's structure and ground state.", "r²SCAN puts the magnetic metals Cr, Fe and Co too low in energy beside many of their compounds, so one that has been made can seem unstable, most of all where that element is among its competing phases."], "structure": {"cell": {"a": 11.059, "b": 7.8, "c": 7.848, "beta": 134.52}, "sites": [["Fe", "4e", 0.25, 0.25, 0], ["Cu", "4f", 0.25, 0.25, 0.5], ["P", "4i", 0.1385, 0, 0.2792], ["P", "4i", 0.154, 0, 0.0095], ["P", "8j", 0.0133, 0.3588, 0.8683], ["P", "8j", 0.1406, 0.1459, 0.6537]], "relaxed_in": "r²SCAN", "starting_structure": "a calculated one from the Alexandria database"}, "values": {"filled_shells": {"Fe 3d": {"electrons_per_atom": 7.1, "centre_eV": -2.02, "lower_mark_eV": -4.7, "upper_mark_eV": -0.8}, "Cu 3d": {"electrons_per_atom": 9.5, "centre_eV": -4.37, "lower_mark_eV": -5.7, "upper_mark_eV": -3.2}, "P 3p": {"electrons_per_atom": 3.4, "centre_eV": -4.48, "lower_mark_eV": -9.9, "upper_mark_eV": -1.4}}, "states_at_the_fermi_level_per_eV_per_atom": 0.32, "mean_states_per_eV_per_atom_in_ranges_from_the_fermi_level": {"−1.5 to 0 eV": 0.49, "−0.3 to 0 eV": 0.36, "0 to 0.3 eV": 0.26, "0 to 1.5 eV": 0.27}, "shares_at_the_fermi_level_percent": {"P 3p": 50, "Fe 3d": 24, "Cu 3d": 12, "the rest": 15}, "states_at_the_fermi_level_per_eV_per_atom_of_its_element": {"Fe 3d": 0.62, "Cu 3d": 0.3, "P 3p": 0.22}}, "ground_state": {"method": "r²SCAN", "program": "our DFT code", "energy_above_hull_meV_per_atom": 103, "magnetic_order": "none"}, "notes_on_the_results": {"notes": ["Within 1.5 eV of the Fermi level the density of states, per eV and atom and averaged over about 0.1 eV, is highest (0.89) at −1.40 eV. Within 1.5 eV of the Fermi level it is lowest (0.16) at −0.35 eV."]}, "run_times": {"this_property": ["Our DFT code, r²SCAN single point with density of states (16 atoms, 7×7×7 k-mesh, 12×12×12 k-mesh for the density of states): 59 s on 16 vCPUs (AMD EPYC)."]}}